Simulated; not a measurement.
{"formula": "PtAl8", "space_group": "I4/mmm", "property": "Bader charges", "method": {"name": "r²SCAN, with Bader's analysis of the density", "program": "our DFT code", "known_error": "In our tests on over 100 crystals, our DFT code's and VASP's mean charges of an element differed by 0.01 e in the median, and by about 0.3 e at most, in perchlorates, where our DFT code's match a calculation with all the electrons."}, "notes": ["A Bader charge is not an oxidation state: in a salt it's usually smaller, and in an alloy it also counts how the atoms share the space.", "Our own script averages the atoms' charges, and gives any maximum of the density on a bond between two like atoms of a non-metal or metalloid to those atoms.", "Electrons between the atoms, as in an electride, count as an atom's unless the density has a maximum there.", "The values leave out spin–orbit coupling."], "values": {"mean_charges_e": {"Pt": -3.5, "Al": 0.44}, "mean_basin_volumes_Å3": {"Pt": 30.9, "Al": 13.6}}, "structure": {"cell": {"a": 8.419, "c": 3.936}, "sites": [["Pt", "2a", 0, 0, 0], ["Al", "8h", 0.3377, 0.3377, 0], ["Al", "8i", 0.3299, 0, 0]], "relaxed_in": "r²SCAN", "starting_structure": "a calculated one from the Alexandria database"}, "ground_state": {"method": "r²SCAN", "program": "our DFT code", "energy_above_hull_meV_per_atom": 94, "magnetic_order": "none"}, "run_times": {"this_property": ["Our DFT code, r²SCAN single point with Bader charges (9 atoms, 648 k-points): 39 s on 4 vCPUs (Intel Xeon)."]}}